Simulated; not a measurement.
{"material": "amorphous Si₀.₉P₀.₁O₂.₀₅ on SiGe", "family": "amorphous insulators on silicon, germanium and other cubic channels", "design": {"channel": "SiGe", "host": "Si", "guest": "P", "share": 0.1, "nitrogen": 0}, "what": "one cell of amorphous Si₀.₉P₀.₁O₂.₀₅", "formula": "O78P4Si34", "method": "Quenched from the melt with the learned potential PET-MAD, which also gave the vibrations, and relaxed with its cell in r²SCAN (our DFT code). The gap with vibrations is from one snapshot, so its difference from the gap at rest is noisy. A gap is at Γ. It passes over one filled level for every 20 anions, and up to as many empty ones that are spread over fewer than ten atoms. The optical permittivity is from r²SCAN in VASP.", "check_against_measurements": {"summary": "This method failed its check, against internal photoemission from one group on 12 channels and photoemission from seven groups on silicon. Between channels, a change in the insulator's conduction edge over the channel's valence edge was 0.68 eV off (root mean square), where 0.5 was allowed and predicting no change gives 0.70. A change of insulator was 0.69 eV off for electrons, against 0.64, and 0.87 for holes, against 0.92. Without silica, both were about twice as far off as predicting no change. Against internal photoemission, the conduction edges of insulators other than silica lay 0.5 eV too low on silicon, on average, and 0.5 eV too high on germanium. Barriers for holes were 0.7 eV too high on average, and Al₂O₃'s and HfO₂'s on silicon 0.9 to 2.3 eV too high. Nine of the alloy channels weren't compared, SiGe among them. The channel's gap, which the barrier for electrons subtracts, is unchecked, as are the density, the permittivity and the bonds.", "properties": {}}, "caveats": ["By our own rule, a cell is partly crystallised if its cations' strongest Bragg peak is over half a perfect crystal's. Glassy ones have 0.15 to 0.4 of it, and some lie between.", "The hybrid's gaps of these glasses can miss those of real films by about 2 eV either way. Silica's is 9.9 eV against a measured 8.9 (Afanas'ev and Stesmans, 2000)."], "quench_ps": 13.8, "partly_crystallised": false, "density_g_cm3": 2.251, "optical_permittivity_zz": 2.16, "gap_ev": {"r2scan": 5.427, "hse06": 6.467, "dielectric_dependent_pbe0": 9.297, "dielectric_dependent_pbe0_with_vibrations": 9.093}, "cations": {"P": {"anions_around": 4.0, "median_bond_angstrom": 1.544}, "Si": {"anions_around": 3.971, "median_bond_angstrom": 1.618}}, "largest_force_left_ev_angstrom": 0.045, "structure_from_learned_potential": {"lattice_angstrom": [[11.983, 0.0, 0.0], [0.0, 11.983, 0.0], [0.0, 0.0, 11.983]], "sites_fractional": [["O", 0.3924, 0.2453, 0.6271], ["O", 0.8796, 0.4987, 0.0394], ["O", 0.7278, 0.5092, 0.7834], ["O", 0.2975, 0.4257, 0.0883], ["Si", 0.3194, 0.5189, 0.5431], ["O", 0.4167, 0.2083, 0.8404], ["O", 0.5168, 0.9216, 0.083], ["Si", 0.0667, 0.0704, 0.226], ["Si", 0.969, 0.5096, 0.9413], ["Si", 0.6662, 0.7326, 0.4616], ["O", 0.9843, 0.0096, 0.7788], ["Si", 0.6935, 0.9037, 0.7896], ["Si", 0.199, 0.7511, 0.0469], ["O", 0.407, 0.1165, 0.3012], ["Si", 0.8154, 0.2277, 0.6002], ["O", 0.856, 0.5418, 0.4201], ["Si", 0.8407, 0.4622, 0.7254], ["Si", 0.756, 0.5312, 0.0824], ["Si", 0.1391, 0.2552, 0.8301], ["Si", 0.8761, 0.6243, 0.5283], ["O", 0.8975, 0.5513, 0.6396], ["O", 0.8497, 0.152, 0.7041], ["O", 0.8354, 0.1175, 0.9187], ["O", 0.8915, 0.8903, 0.3845], ["Si", 0.9729, 0.8493, 0.4848], ["Si", 0.0777, 0.7019, 0.8334], ["O", 0.4338, 0.3221, 0.2436], ["O", 0.0975, 0.8039, 0.1215], ["O", 0.7472, 0.497, 0.2141], ["O", 0.9867, 0.9684, 0.1831], ["O", 0.1726, 0.7535, 0.9148], ["P", 0.1986, 0.3634, 0.4007], ["O", 0.9982, 0.1577, 0.3025], ["O", 0.3429, 0.648, 0.5233], ["O", 0.0279, 0.7944, 0.7527], ["O", 0.089, 0.4653, 0.9917], ["Si", 0.5125, 0.7154, 0.8233], ["Si", 0.427, 0.8522, 0.0283], ["O", 0.3985, 0.8583, 0.5702], ["O", 0.3667, 0.0376, 0.6967], ["O", 0.7057, 0.1652, 0.5496], ["O", 0.6669, 0.9759, 0.6775], ["O", 0.9749, 0.7133, 0.4995], ["O", 0.8697, 0.6736, 0.2458], ["O", 0.2906, 0.0196, 0.4892], ["Si", 0.8099, 0.7535, 0.1527], ["O", 0.5041, 0.2569, 0.4259], ["O", 0.6714, 0.9769, 0.9], ["O", 0.1871, 0.2438, 0.9578], ["O", 0.4363, 0.6973, 0.713], ["O", 0.2962, 0.2115, 0.1255], ["O", 0.1669, 0.0235, 0.3032], ["Si", 0.2172, 0.506, 0.0153], ["Si", 0.9397, 0.8933, 0.7307], ["O", 0.6228, 0.1882, 0.9377], ["O", 0.8073, 0.3537, 0.6508], ["O", 0.2139, 0.622, 0.0833], ["O", 0.1009, 0.8935, 0.4658], ["O", 0.6781, 0.8618, 0.4242], ["O", 0.1467, 0.3813, 0.7849], ["O", 0.746, 0.0461, 0.314], ["P", 0.2192, 0.1479, 0.0414], ["Si", 0.711, 0.0882, 0.9672], ["O", 0.6673, 0.4726, 0.9996], ["P", 0.4853, 0.2094, 0.3018], ["O", 0.9046, 0.229, 0.4987], ["O", 0.0945, 0.1135, 0.491], ["O", 0.8099, 0.2434, 0.2146], ["O", 0.9255, 0.9055, 0.5973], ["O", 0.9274, 0.4435, 0.8293], ["O", 0.1107, 0.1329, 0.1139], ["O", 0.0801, 0.3248, 0.423], ["O", 0.2156, 0.4787, 0.4558], ["O", 0.5495, 0.71, 0.5215], ["Si", 0.3487, 0.1667, 0.7312], ["Si", 0.2118, 0.4986, 0.777], ["Si", 0.3939, 0.9916, 0.5715], ["Si", 0.7271, 0.1437, 0.2177], ["O", 0.0124, 0.2171, 0.8339], ["O", 0.1318, 0.6043, 0.7557], ["Si", 0.3152, 0.3319, 0.1803], ["Si", 0.92, 0.1216, 0.8146], ["O", 0.5998, 0.1968, 0.2504], ["Si", 0.4078, 0.3014, 0.5083], ["O", 0.5641, 0.3712, 0.8331], ["Si", 0.6267, 0.485, 0.8706], ["O", 0.4212, 0.4359, 0.5113], ["O", 0.7456, 0.8499, 0.2182], ["O", 0.2777, 0.5167, 0.8939], ["Si", 0.5506, 0.2364, 0.8362], ["O", 0.5884, 0.1754, 0.7219], ["O", 0.6172, 0.7927, 0.7912], ["Si", 0.766, 0.9162, 0.3347], ["O", 0.5134, 0.0505, 0.5434], ["O", 0.2698, 0.0486, 0.9934], ["O", 0.0339, 0.9458, 0.9766], ["O", 0.8989, 0.8159, 0.0713], ["O", 0.4375, 0.7774, 0.9172], ["O", 0.9836, 0.641, 0.9096], ["O", 0.2822, 0.2801, 0.4499], ["Si", 0.4337, 0.7311, 0.5833], ["O", 0.5455, 0.5924, 0.8659], ["O", 0.6776, 0.6491, 0.3552], ["O", 0.3092, 0.8189, 0.0816], ["Si", 0.6187, 0.0894, 0.6219], ["Si", 0.1667, 0.009, 0.4388], ["P", 0.0056, 0.8887, 0.0796], ["O", 0.2908, 0.489, 0.6693], ["O", 0.2166, 0.1822, 0.7485], ["O", 0.738, 0.6679, 0.0756], ["Si", 0.0129, 0.2006, 0.4288], ["O", 0.7141, 0.0752, 0.0996], ["O", 0.2175, 0.3684, 0.2743], ["O", 0.7641, 0.6983, 0.5487], ["O", 0.8211, 0.8618, 0.7856], ["Si", 0.7884, 0.5837, 0.3097]]}, "structure_after_r2scan": {"lattice_angstrom": [[12.252, -0.23, -0.31], [-0.23, 11.915, -0.207], [-0.31, -0.207, 11.771]], "sites_fractional": [["O", 0.3914, 0.2434, 0.6323], ["O", 0.8954, 0.5007, 0.0485], ["O", 0.7321, 0.5033, 0.7732], ["O", 0.2979, 0.4383, 0.1015], ["Si", 0.3192, 0.5158, 0.5434], ["O", 0.4256, 0.2048, 0.8482], ["O", 0.4933, 0.9882, 0.9849], ["Si", 0.0618, 0.0713, 0.219], ["Si", 0.9788, 0.5156, 0.9484], ["Si", 0.6581, 0.72, 0.4549], ["O", 0.9791, 0.0149, 0.8017], ["Si", 0.7032, 0.9087, 0.7921], ["Si", 0.2217, 0.7709, 0.0449], ["O", 0.3984, 0.1121, 0.2882], ["Si", 0.8134, 0.2157, 0.5999], ["O", 0.8384, 0.5274, 0.4323], ["Si", 0.8449, 0.4599, 0.7248], ["Si", 0.7705, 0.5226, 0.0797], ["Si", 0.1374, 0.2638, 0.8188], ["Si", 0.8658, 0.6241, 0.5337], ["O", 0.8963, 0.5571, 0.6473], ["O", 0.8338, 0.1402, 0.7097], ["O", 0.8542, 0.151, 0.9328], ["O", 0.8861, 0.8991, 0.3856], ["Si", 0.9679, 0.8532, 0.4857], ["Si", 0.0805, 0.7105, 0.835], ["O", 0.4286, 0.3217, 0.2476], ["O", 0.1312, 0.8333, 0.119], ["O", 0.748, 0.4835, 0.2076], ["O", 0.9878, 0.9679, 0.1596], ["O", 0.184, 0.7669, 0.9119], ["P", 0.1939, 0.3502, 0.3982], ["O", 0.9858, 0.1429, 0.2989], ["O", 0.3462, 0.6425, 0.5148], ["O", 0.0266, 0.7974, 0.7515], ["O", 0.0982, 0.4775, 0.9999], ["Si", 0.5265, 0.7113, 0.8255], ["Si", 0.4311, 0.8772, 0.9921], ["O", 0.3871, 0.8531, 0.5762], ["O", 0.3594, 0.0371, 0.6979], ["O", 0.6994, 0.1553, 0.5467], ["O", 0.6587, 0.9697, 0.6777], ["O", 0.9594, 0.7172, 0.5024], ["O", 0.8389, 0.6728, 0.2831], ["O", 0.2846, 0.0132, 0.4852], ["Si", 0.8204, 0.7418, 0.1692], ["O", 0.4946, 0.2506, 0.4309], ["O", 0.7092, 0.9915, 0.9035], ["O", 0.1674, 0.2552, 0.9556], ["O", 0.4507, 0.694, 0.7094], ["O", 0.2938, 0.2147, 0.1094], ["O", 0.1606, 0.0251, 0.2975], ["Si", 0.2258, 0.5203, 0.0228], ["Si", 0.9419, 0.8973, 0.7369], ["O", 0.6407, 0.1999, 0.9358], ["O", 0.8162, 0.3456, 0.6484], ["O", 0.2336, 0.6433, 0.0864], ["O", 0.0936, 0.8885, 0.4564], ["O", 0.6787, 0.8397, 0.3984], ["O", 0.1469, 0.3901, 0.7773], ["O", 0.727, 0.0393, 0.3166], ["P", 0.1985, 0.156, 0.0338], ["Si", 0.7321, 0.1107, 0.9749], ["O", 0.686, 0.4613, 0.9876], ["P", 0.4778, 0.2063, 0.3001], ["O", 0.9086, 0.2076, 0.5102], ["O", 0.0931, 0.1086, 0.489], ["O", 0.7989, 0.255, 0.2906], ["O", 0.9382, 0.9187, 0.6012], ["O", 0.9297, 0.4453, 0.8346], ["O", 0.1029, 0.1506, 0.1183], ["O", 0.0771, 0.3135, 0.4199], ["O", 0.2152, 0.4691, 0.4528], ["O", 0.5456, 0.7241, 0.5163], ["Si", 0.3489, 0.1672, 0.7366], ["Si", 0.2121, 0.5096, 0.7772], ["Si", 0.3855, 0.9868, 0.5725], ["Si", 0.7233, 0.1568, 0.244], ["O", 0.0121, 0.227, 0.8012], ["O", 0.1324, 0.6117, 0.7567], ["Si", 0.3119, 0.3325, 0.1797], ["Si", 0.9188, 0.1313, 0.8176], ["O", 0.5891, 0.1955, 0.252], ["Si", 0.4024, 0.296, 0.5119], ["O", 0.5652, 0.3688, 0.8206], ["Si", 0.6366, 0.4806, 0.86], ["O", 0.4162, 0.4316, 0.5183], ["O", 0.7618, 0.8563, 0.1972], ["O", 0.2799, 0.5258, 0.8995], ["Si", 0.5562, 0.2341, 0.8362], ["O", 0.5853, 0.1694, 0.7203], ["O", 0.6253, 0.7992, 0.8095], ["Si", 0.7635, 0.9136, 0.3263], ["O", 0.5039, 0.0415, 0.5427], ["O", 0.2222, 0.05, 0.9773], ["O", 0.9869, 0.876, 0.9626], ["O", 0.9451, 0.7653, 0.1342], ["O", 0.4511, 0.7616, 0.9234], ["O", 0.9958, 0.6459, 0.9149], ["O", 0.2767, 0.2706, 0.4502], ["Si", 0.435, 0.7313, 0.5799], ["O", 0.563, 0.5896, 0.8623], ["O", 0.6526, 0.6144, 0.3616], ["O", 0.3333, 0.845, 0.0715], ["Si", 0.6141, 0.082, 0.6203], ["Si", 0.1605, 0.0055, 0.4343], ["P", 0.011, 0.8626, 0.0832], ["O", 0.29, 0.5007, 0.672], ["O", 0.2219, 0.1899, 0.7516], ["O", 0.7548, 0.659, 0.0754], ["Si", 0.0051, 0.1893, 0.4287], ["O", 0.7324, 0.1084, 0.1105], ["O", 0.2111, 0.3501, 0.27], ["O", 0.7554, 0.6945, 0.5484], ["O", 0.821, 0.8588, 0.7705], ["Si", 0.767, 0.5637, 0.3205]]}, "run_times": ["r²SCAN and HSE06 on the channel's crystal in our DFT code (8 atoms): 40 s on 16 vCPUs (AMD EPYC).", "melt, quench and vibrations of the glass with PET-MAD, 6 runs (116 atoms): 1,612 to 3,331 s each on 4 vCPUs (AMD EPYC, Intel Xeon).", "r²SCAN relaxation of the glass in our DFT code, 6 runs (116 atoms): 200 to 483 s each on 16 vCPUs (AMD EPYC).", "levels of the glass in our DFT code, once with HSE06 and twice with dielectric-dependent PBE0, 6 runs (116 atoms): 255 to 432 s each on 16 vCPUs (AMD EPYC, Intel Xeon).", "melt and quench of the insulator on the channel with PET-MAD, 10 runs (235 atoms): 548 to 1,194 s each on 16 vCPUs (AMD EPYC, Intel Xeon).", "r²SCAN relaxation of the stack in our DFT code, 10 runs (235 atoms): 159 to 817 s each on 16 vCPUs (AMD EPYC, Intel Xeon)."]}